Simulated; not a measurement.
{"formula": "CrHfTaO6", "space_group": "P4_2nm", "property": "orbital make-up of the electronic states", "method": {"name": "r²SCAN+U (U = 1 eV on Cr), with Löwdin's projections of the states", "program": "our DFT code", "known_error": "In our tests on eleven compounds of Cr to Ni, VASP's U, which acts on other orbitals than our DFT code's, gave the d states 1 to 9 points more of the valence edge, in one made the lowest empty state another band's, and moved the d states' centre up by up to 0.4 eV and the anion's p down by up to 0.6 in the five where those were compared, while another choice of orbitals often changes a share by 10 to 60% of itself."}, "notes": ["Our DFT code projects the states on free atoms' orbitals, made orthogonal by Löwdin's method, and our own script averages over energy, so counts and shares are approximate.", "A shell's centre is the mean energy of the middle 80% of its filled states, over all its element's atoms, and its marks are the means around their 10% and 90% points. Its count includes its share of the bonds, so a formally empty shell has one too.", "What a shell has below the lowest energy that is counted, as in the 2s bands of N, O and F, is left out, so its count can be short.", "Energies are from the valence-band top, and states are counted down to −12 eV. A shell may have gaps between its marks, so its centre is a mean and needn't be a level. Weight in a distant band can pull a mark far out, and the centre too.", "The U lowers the filled states of the shell that it acts on and raises the empty ones, so these figures depend on its size.", "The shares of the highest filled and the lowest empty state are means over any states that are degenerate with them. Those within 0.3 eV can differ, since a flatter band nearby can outweigh that state.", "The rest of the states lies in shells that aren't named, such as most elements' outer s, or in no orbital, as between the atoms. Most metals' empty p shells aren't projected on, so their neighbours' counts and shares take in part of that weight.", "These states are calculated without spin–orbit coupling, which would split Hf 5d and Ta 5d.", "The remaining notes are on the crystal's structure and ground state.", "In our tests on oxides, the gap in r²SCAN with a U missed measured ones by 0.5 eV on average, and was about as often too wide as too narrow.", "r²SCAN+U can choose the wrong magnetic order, or give one to a crystal that really has none."], "values": {"filled_shells": {"Cr 3d": {"electrons_per_atom": 4.0, "centre_eV": -2.06, "lower_mark_eV": -5.0, "upper_mark_eV": -0.2}, "Hf 5d": {"electrons_per_atom": 1.6, "centre_eV": -4.07, "lower_mark_eV": -5.6, "upper_mark_eV": -1.8}, "Ta 5d": {"electrons_per_atom": 2.3, "centre_eV": -4.51, "lower_mark_eV": -5.7, "upper_mark_eV": -2.2}, "O 2p": {"electrons_per_atom": 4.9, "centre_eV": -3.15, "lower_mark_eV": -5.3, "upper_mark_eV": -1.2}}, "shares_within_0.3_eV_of_the_valence_band_top_percent": {"Cr 3d": 53, "O 2p": 41, "Ta 5d": 2, "Hf 5d": 2, "the rest": 2}, "shares_within_0.3_eV_of_the_conduction_band_bottom_percent": {"Cr 3d": 42, "Ta 5d": 32, "O 2p": 10, "Hf 5d": 9, "the rest": 7}, "shares_of_the_highest_filled_state_percent": {"Cr 3d": 50, "O 2p": 45, "Hf 5d": 1, "Ta 5d": 1, "the rest": 2}, "shares_of_the_lowest_empty_state_percent": {"Cr 3d": 45, "Ta 5d": 34, "Hf 5d": 10, "O 2p": 5, "the rest": 6}}, "structure": {"cell": {"a": 4.713, "c": 9.266}, "sites": [["Cr", "2a", 0, 0, 0], ["Hf", "2a", 0, 0, 0.3308], ["Ta", "2a", 0, 0, 0.6659], ["O", "4c", 0.189, 0.189, 0.8325], ["O", "4c", 0.1984, 0.1984, 0.5078], ["O", "4c", 0.2003, 0.2003, 0.162]], "relaxed_in": "r²SCAN+U (U = 1 eV on Cr)", "starting_structure": "a calculated one from the Alexandria database"}, "ground_state": {"method": "r²SCAN+U", "program": "our DFT code", "energy_above_hull_meV_per_atom": 23, "magnetic_order": "antiferromagnetic"}, "run_times": {"this_property": ["Our DFT code, r²SCAN+U single point with density of states (36 atoms, 54 k-points, 432-point k-mesh for the density of states, spin-polarised): 4.6 min on 16 vCPUs (AMD EPYC)."]}}